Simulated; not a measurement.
{"formula": "CaZn2In2", "space_group": "I4/mmm", "property": "optical response and colour of a metal", "method": {"name": "r²SCAN", "program": "dft", "known_error": "In our tests on 21 metals, its reflectance near 633 nm missed the measured one by 4 percentage points in the median, but by 19 to 28 in copper, TiN and AuAl₂, and in an earlier test by 38 in VN."}, "notes": ["The spectrum is that of independent particles, without local fields or spin–orbit coupling. The free electrons' damping isn't calculated, but taken as 0.1 eV. The transitions between bands are smeared by 0.1 eV, and their lifetimes, which would smooth peaks and dips, are left out.", "A reflectance is a flat surface's at normal incidence, and the colour is that of its mirror reflection in daylight. They and ε are means over polarisations. The film is free-standing and has that mean ε, and the sunlight is AM1.5G. The sphere is far smaller than the wavelength, and a value for a range is a mean over photon energy. The dip is the lowest clear local minimum from 390 to 750 nm, and its place is only rough.", "The lowest plasmon is taken as the first energy at which ε₁ rises through zero with an ε₂ under 2, or under 5 if that zero is sharp. The strongest peak of energy loss can lie far higher. Over 8 eV ε₁ often grazes zero, so the plasmon can be many eV wide, and another zero could have counted. Its energy hasn't been tested against measurement."], "values": {"unscreened_plasma_energy_of_free_electrons_eV": 6.39, "least_unscreened_plasma_energy_over_polarisations_eV": 6.0, "polarisation_of_plasmon_and_onset": "none, as they are those of the mean ε", "lowest_plasmon_eV": 11.64, "interband_onset_eV": null, "reflectance_percent": {"450 nm": 64, "550 nm": 59, "633 nm": 61, "650 nm": 60}, "permittivity_at_633_nm": {"ε1": -4.3, "ε2": 28}, "dip_in_reflectance": {"wavelength_nm": 510, "reflectance_percent": 57}, "interband_ε2": {"0.5 eV": 19, "0.75 eV": 19, "1 eV": 12, "1.25 eV": 12, "1.5 eV": 16, "2 eV": 26, "3 eV": 17, "5 eV": 3.9}, "plasmonic_quality_−ε1/ε2_at_633_nm": 0.16, "colour_CIELAB": {"L*": 81, "a*": 4, "b*": -3, "C*": 5}, "sunlight_absorbed_by_an_opaque_piece_percent": 36, "daylight_through_a_10_nm_film_percent": 20, "width_of_hyperbolic_range_eV": 0.0, "absorption_of_a_small_sphere_in_water_um2_per_um3": {"400 to 700 nm": 11, "700 to 1350 nm": 6.8}, "mean_interband_ε2_from_800_to_2500_nm": 15}, "structure": {"cell": {"a": 4.361, "c": 11.723}, "sites": [["Ca", "2a", 0, 0, 0], ["Zn", "4e", 0, 0, 0.3979], ["In", "4d", 0, 0.5, 0.25]], "relaxed_in": "r²SCAN", "starting_structure": "a calculated one from the Open Quantum Materials Database"}, "ground_state": {"method": "r²SCAN", "program": "dft", "energy_above_hull_meV_per_atom": 43, "magnetic_order": "none"}, "notes_on_the_results": {"notes": ["The free electrons' plasma energy is 6.39 eV (6.6 across c and 6.0 along c). The mean ε₁ first rises through zero at 1.41 eV, but with an ε₂ of 16 that is too damped to count as a plasmon. The lowest zero that is sharp, or has little loss, is the plasmon at 11.64 eV.", "Up to 8 eV, the mean ε₂ of the transitions between bands has a local peak of 29 at 1.9 eV. It is already over 1 at 0.3 eV, the lowest energy that is looked at, so no onset is given. A clear window, in which it stays under 1 just above the plasmon, is looked for only where the plasmon lies under 5 eV.", "At 633 nm, by axis, ε is −10 + 32i across c and 7.2 + 20i along c. Depending on the polarisation, it reflects 67% across c and 49% along c, a contrast of 17 points by the unrounded values.", "Between 0.5 and 5 eV, a small sphere of it in water absorbs with its most prominent peak at 1.31 eV, where its cross-section for each volume is 12 μm² per μm³ and ε is −3.3 + 7.3i for the polarisation that absorbs most. By 5 eV that cross-section has risen further, to 100. The sphere's plasmon needs ε₁ near −3.5 and a small ε₂.", "From 1.83 eV to 2.64 eV, ε₁ is negative for one polarisation and positive for another, and that is the widest of several such stretches. But to count as hyperbolic it has to be larger in size than ε₂ in both, and no such range is 0.05 eV wide. Within that stretch it comes nearest at 1.98 eV, where ε is −11 + 30i across c and 7.0 + 20i along c."]}, "run_times": {"this_property": ["r²SCAN single point with independent-particle optics (5 atoms, 512 k-points, 68 bands, k·p interpolation between the k-points): 34 s on 4 vCPUs (Intel Xeon)."]}}